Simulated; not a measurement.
{"compound": "Hf2(C8H14NO2)2(OiPr)6", "formula": "C34H70Hf2N2O10", "g_per_mol": 1023.9, "ligands_with_charges_guessed_from_their_bond_lengths": {"C8H14NO2": "COCCN=C(C)C=C(C)[O-], bound by 1 N and 1 O in the start", "OiPr": "CC(C)[O-], bound 4 by 1 O, 2 by 1 O to 2 metal atoms in the start"}, "crystal": "This packing is hypothetical. The start is the measured structure of Zr2(C8H14NO2)2(OiPr)6 (at 111 K, Banerjee et al., 2014, doi:10.1039/c3dt52335g; COD 7028789), with its Zr replaced by Hf. A real crystal of the compound, if there is one, may pack or join in another way, which would probably make it less volatile. As it's used here, it's in P-1 and is made of molecules, with 1 C34H70Hf2N2O10 in a primitive cell.", "method": "Plane-wave PAW DFT in VASP 6.6.1, at 520 eV, without spin–orbit coupling. rev-vdW-DF2 relaxed the crystal, with its cell and in its starting symmetry unless a mode at Γ proved clearly unstable, and the free molecule. r²SCAN-D4, r²SCAN+rVV10 and, in all but the dearest crystals, PBE0-D4 are single points on those structures. The compound is taken to stay this crystal and to evaporate whole: melting, other crystal forms, the loss of a ligand and decomposition weren't calculated, so a value doesn't show that it can be sublimed. Each molecule is in a cube that keeps it over 9 Å from its images, with a dipole correction. The crystal's k-mesh is 2×2×2 for its energies, in a primitive cell of 10.1×10.2×11.9 Å, and repeats over at least 10.5 Å for its relaxation. PBE0's exact exchange is cut off at 7 Å in both phases. No other size of molecule was tried in the vapour. Every method shares rev-vdW-DF2's harmonic vibrations. The crystal has no thermal expansion or disorder, which overstates the entropy of sublimation and the pressure. The gas is ideal, with one conformer and any mirror image. Above its melting point the real pressure is the liquid's, which is lower. The vibrations come from finite differences, of 0.007 Å in the gas and 0.007 Å in the crystal, in a cell of 236 atoms at one k-point, with Phonopy and no dipole–dipole correction. Imaginary modes count as real, and none as under 8 cm⁻¹. By our own approximation, each group that can turn has a weak further spring, so that its entropy tends to a free rotor's and doesn't grow without limit.", "known_errors": ["In a check against measurements, rev-vdW-DF2 met our marks for enthalpies and temperatures, but missed our mark for changes between like compounds. They're mostly halides, carbonyls, cyclopentadienyls and β-diketonates, with no amide or alkoxide. Some vibrations, single points and gases' shapes were redone after its first scores.", "On 69 measured crystals the enthalpy's mean error was 13% in rev-vdW-DF2, 13% in r²SCAN-D4, 19% in r²SCAN+rVV10 and 11% in PBE0-D4, with biases of +8%, +3%, +17% and +3%. Part of that is the measurements', as two of one compound differ by 13% on average, in the 39 that have several. In rev-vdW-DF2 the change between 92 like pairs was off by 14 kJ/mol (81% of its mean size), with the right sign in 40 of the 53 changes of 10 kJ/mol or more.", "On 29, the kelvins at which a measured pressure is reached were off by 8%, 12%, 8% and 12%, in that order of methods, and the pressures by a mean 1.0, 1.6, 1.0 and 1.7 powers of ten. For the 16 metal-organics, hypothetical packings included, log10 of the calculated pressure over the measured one averaged +1.2, +1.9, +0.1 and +2.4, and 9 M(acac)3's entropies of sublimation were 12 to 20% too high, which r²SCAN+rVV10's high enthalpies offset.", "Hypothetical packings were off by 24% in 25 enthalpies and 15% in 6 temperatures, in rev-vdW-DF2. The worst temperature, ZrBr4's, was off by -44%.", "A second DFT program, our DFT code, repeated 44 early crystals' static energies on the same structures. It differed by a mean 1.5% in r²SCAN+rVV10, but was always lower in rev-vdW-DF2: by 4 to 7% for compounds with carbon, and by up to 18% for halides.", "In small crystals, 680 eV (six tested) or finer grids (five) moved the static energies by 0.6% at most. Another 3 Å on the least vacuum and the mesh's least repeat (eleven) moved them by up to 0.3%, or 2% in SbI3. A larger cell for the vibrations moved six crystals' entropies by up to 1.6%, and their lowest optical modes by up to 7%, but in 39 whose first cell had forces of over 0.04 eV/Å it moved the entropy by up to 6%, and in 17 of those a low mode by 10 to 58%. ", "For a random 30 early molecules of over 35 atoms, a longer search of the gas's shapes, from another seed, gained at most 0.6 kJ/mol (0.3% of the static energy). "], "spin": {"net_unpaired_electrons": "0", "about": "No other spin of the crystal's own molecule was calculated. The monomer's spin was chosen separately."}, "sublimation": [{"change": "Hf2(C8H14NO2)2(OiPr)6, crystal → Hf2(C8H14NO2)2(OiPr)6, gas", "static_energy_kJ_per_mol": {"rev-vdW-DF2": 196.9, "r²SCAN-D4": 167.0, "r²SCAN+rVV10": 206.1, "PBE0-D4": 153.6, "range": "52.5 kJ/mol, 29% of their mean size"}, "enthalpy_at_298_K_kJ_per_mol": {"rev-vdW-DF2": 194.2, "r²SCAN-D4": 164.3, "r²SCAN+rVV10": 203.3, "PBE0-D4": 150.8, "range": "52.5 kJ/mol, 29% of their mean size"}, "entropy_at_298_K_and_1_bar_J_per_mol_K": 330, "zero_point_change_kJ_per_mol": -5.2}, {"change": "1/2 Hf2(C8H14NO2)2(OiPr)6, crystal → HfC17H35NO5 (the monomer), gas", "static_energy_kJ_per_mol": {"rev-vdW-DF2": 173.1, "r²SCAN-D4": 157.3, "r²SCAN+rVV10": 182.1, "PBE0-D4": 148.3, "range": "33.8 kJ/mol, 20% of their mean size"}, "enthalpy_at_298_K_kJ_per_mol": {"rev-vdW-DF2": 167.5, "r²SCAN-D4": 151.7, "r²SCAN+rVV10": 176.5, "PBE0-D4": 142.7, "range": "33.8 kJ/mol, 21% of their mean size"}, "entropy_at_298_K_and_1_bar_J_per_mol_K": 314, "zero_point_change_kJ_per_mol": -7.2}], "vapour_pressure_over_the_crystal": {"°C": [25, 125, 175, 225], "log10_Pa": {"r²SCAN-D4": [-5.1, 1.5, 3.8, 5.5], "r²SCAN+rVV10": [-9.5, 0.8, 2.8], "PBE0-D4": [-3.5, 2.9, 5.0, 6.6]}, "K_at_which_it_is_133_Pa_(1_Torr)": {"rev-vdW-DF2": 455, "r²SCAN-D4": 410, "r²SCAN+rVV10": 480, "PBE0-D4": 383, "range": "97 K, 22% of their mean size"}, "share_of_the_molecules_there": {"Hf2(C8H14NO2)2(OiPr)6": {"rev-vdW-DF2": 0.0059, "r²SCAN-D4": 0.14, "r²SCAN+rVV10": 0.0083, "PBE0-D4": 0.34}, "HfC17H35NO5 (the monomer)": {"rev-vdW-DF2": 0.99, "r²SCAN-D4": 0.86, "r²SCAN+rVV10": 0.99, "PBE0-D4": 0.66}}}, "parts_of_the_first_static_energy_kJ_per_mol": {"parting_the_rigid_molecules_in_rev-vdW-DF2": 221.3, "their_relaxing_in_the_gas_in_rev-vdW-DF2": -24.4, "the_D4_term_of_r²SCAN-D4": 126.2, "the_D4_term_of_PBE0-D4": 196.8}, "in_rev-vdW-DF2": {"mean_bonds_Å": {"relaxed_crystal": {"Hf–O": 2.072, "Hf–N": 2.306, "Hf to Hf (bridged, and perhaps no bond)": 3.557}, "gas": {"Hf–O": 2.067, "Hf–N": 2.332, "Hf to Hf (bridged, and perhaps no bond)": 3.528}}, "crystal": {"density_g_per_cm3": 1.673, "short_contacts_between_molecules_Å": {"C···H": 2.69, "H···H": 2.22, "O···H": 2.61}, "lowest_optical_modes_at_Γ_cm-1": "34 35 42 46 50 55 55 60 61 62 63 70", "space_group": "P-1", "hall_symbol": "-P 1", "cell_Å_and_degrees": [10.099, 10.216, 11.889, 109.313, 96.578, 113.612], "fractional_sites": "Hf 0.9720 0.9367 0.3367; O 0.2754 0.4451 0.3216; O 0.0659 0.8218 0.2152; O 0.8223 0.7200 0.2917; O 0.8731 0.9889 0.2203; O 0.8979 0.0382 0.4882; N 0.1996 0.1409 0.3616; C 0.3148 0.0029 0.2386; C 0.1905 0.8561 0.1828; C 0.3187 0.1411 0.3259; C 0.2301 0.5092 0.2443; C 0.1901 0.7249 0.0768; C 0.4677 0.2883 0.3739; C 0.8055 0.4651 0.2476; C 0.5892 0.4994 0.1543; C 0.6617 0.9723 0.0872; C 0.8223 0.8507 0.9999; C 0.7993 0.2092 0.4586; C 0.6253 0.9191 0.3933; C 0.1585 0.3697 0.3705; C 0.2086 0.2906 0.4423; C 0.7600 0.5661 0.1981; C 0.8194 0.9853 0.1036; C 0.7671 0.0653 0.4854; H 0.4167 0.0168 0.2100; H 0.1320 0.4163 0.1636; H 0.3261 0.5625 0.2105; H 0.2001 0.6002 0.2963; H 0.1367 0.6137 0.0871; H 0.3040 0.7496 0.0682; H 0.1210 0.7079 0.9891; H 0.4540 0.3824 0.3575; H 0.5491 0.2654 0.3278; H 0.5154 0.3317 0.4752; H 0.9290 0.5126 0.2726; H 0.7540 0.3429 0.1775; H 0.7688 0.4642 0.3312; H 0.5404 0.4942 0.2319; H 0.5363 0.3799 0.0796; H 0.5610 0.5747 0.1187; H 0.5827 0.8632 0.0916; H 0.6204 0.9703 0.9964; H 0.6620 0.0721 0.1610; H 0.9369 0.8625 0.0155; H 0.7455 0.7376 0.9997; H 0.7875 0.8494 0.9079; H 0.8126 0.1872 0.3645; H 0.7060 0.2386 0.4657; H 0.9038 0.3106 0.5264; H 0.6075 0.8176 0.4149; H 0.5260 0.9391 0.3972; H 0.6349 0.8903 0.2978; H 0.0543 0.2815 0.2937; H 0.1329 0.4581 0.4340; H 0.3222 0.3735 0.5073; H 0.1336 0.2668 0.5014; H 0.8068 0.5716 0.1186; H 0.8965 0.0978 0.1010; H 0.7517 0.0908 0.5795"}, "gas": {"Hf2(C8H14NO2)2(OiPr)6": {"search": "The learned potential OrbMol-v2 relaxed 40 shaken starts, with any groups turned, and no other isomer tried. DFT relaxed the shape that it has in the crystal's start, and the potential's lowest. They ended within 0.3 kJ/mol.", "ligand_atoms_at_bonding_distance": "Hf has 1 N and 5 O (×2)", "dipole_D": 0.0, "symmetry_within_0.3_Å": {"symmetry_number": 1}, "lowest_modes_cm-1": "20 28 29 32 33 35 37 38 46 46 47 48", "structure_Å": "Hf 1.592 0.007 -0.759; Hf -1.592 -0.007 0.759; O 3.949 3.208 1.787; O -3.949 -3.208 -1.787; O 3.122 -1.424 -0.676; O -3.122 1.424 0.676; O 1.082 -1.007 -2.357; O 2.595 1.436 -1.605; O -1.082 1.007 2.357; O -2.595 -1.436 1.605; O -0.250 1.077 -0.610; O 0.250 -1.077 0.610; N 2.662 0.552 1.239; N -2.662 -0.552 -1.239; C 4.386 -1.141 1.303; C -4.386 1.141 -1.303; C 4.123 -1.750 0.093; C -4.123 1.750 -0.093; C 3.665 -0.037 1.863; C -3.665 0.037 -1.863; C 4.518 4.412 1.291; C -4.518 -4.412 -1.291; C 4.981 -2.872 -0.424; C -4.981 2.872 0.424; C 4.124 0.405 3.236; C -4.124 -0.405 -3.236; C 1.362 -3.285 -3.095; C 1.144 -1.360 -4.731; C 3.737 1.950 -3.653; C 4.974 1.743 -1.449; C -1.362 3.285 3.095; C -1.144 1.360 4.731; C -3.737 -1.950 3.653; C -4.974 -1.743 1.449; C -0.120 3.467 -1.066; C -0.566 1.814 -2.933; C 0.120 -3.467 1.066; C 0.566 -1.814 2.933; C 2.595 3.047 1.362; C -2.595 -3.047 -1.362; C 2.034 1.725 1.867; C -2.034 -1.725 -1.867; C 1.661 -1.812 -3.367; C 3.677 2.162 -2.141; C -1.661 1.812 3.367; C -3.677 -2.162 2.141; C -0.764 2.144 -1.459; C 0.763 -2.144 1.459; H 5.227 -1.521 1.882; H -5.227 1.521 -1.882; H 4.513 4.431 0.184; H 5.555 4.455 1.650; H 3.966 5.298 1.662; H -4.513 -4.431 -0.184; H -5.555 -4.455 -1.650; H -3.966 -5.298 -1.662; H 4.360 -3.769 -0.582; H 5.806 -3.116 0.256; H 5.392 -2.593 -1.408; H -4.360 3.769 0.582; H -5.806 3.116 -0.256; H -5.392 2.593 1.408; H 4.392 1.470 3.240; H 4.990 -0.186 3.558; H 3.321 0.258 3.978; H -4.392 -1.470 -3.240; H -4.990 0.186 -3.558; H -3.321 -0.258 -3.978; H 1.734 -3.565 -2.098; H 1.846 -3.931 -3.845; H 0.274 -3.468 -3.131; H 0.050 -1.493 -4.784; H 1.606 -1.944 -5.542; H 1.369 -0.295 -4.893; H 3.904 0.883 -3.873; H 4.557 2.535 -4.100; H 2.792 2.257 -4.126; H 4.893 1.872 -0.359; H 5.176 0.678 -1.654; H 5.826 2.338 -1.817; H -1.734 3.565 2.098; H -1.846 3.931 3.845; H -0.274 3.468 3.131; H -0.050 1.493 4.784; H -1.606 1.944 5.542; H -1.369 0.295 4.893; H -3.904 -0.883 3.873; H -4.557 -2.535 4.100; H -2.792 -2.257 4.126; H -4.893 -1.872 0.359; H -5.176 -0.678 1.654; H -5.826 -2.338 1.817; H 0.958 3.450 -1.291; H -0.580 4.294 -1.632; H -0.260 3.663 0.008; H -0.999 0.832 -3.174; H -1.060 2.580 -3.553; H 0.504 1.787 -3.188; H -0.958 -3.450 1.291; H 0.580 -4.294 1.632; H 0.260 -3.663 -0.008; H 0.999 -0.832 3.174; H 1.060 -2.580 3.553; H -0.504 -1.787 3.188; H 2.545 3.082 0.258; H 1.972 3.875 1.763; H -2.545 -3.082 -0.258; H -1.972 -3.875 -1.763; H 2.102 1.696 2.967; H 0.956 1.711 1.636; H -2.102 -1.696 -2.967; H -0.956 -1.711 -1.636; H 2.763 -1.675 -3.338; H 3.502 3.244 -1.946; H -2.763 1.675 3.338; H -3.502 -3.244 1.946; H -1.847 2.210 -1.261; H 1.847 -2.210 1.261"}, "HfC17H35NO5 (the monomer)": {"search": "The learned potential OrbMol-v2 relaxed 72 shaken starts, with its groups turned and its ligands swung about the metal. DFT relaxed the shape that it has in the crystal's start, and the potential's lowest. The second ended lower, by 20.0 kJ/mol.", "net_unpaired_electrons": 0, "ligand_atoms_at_bonding_distance": "Hf has 1 N and 5 O", "dipole_D": 4.79, "symmetry_within_0.3_Å": {"symmetry_number": 1, "is_chiral": true}, "lowest_modes_cm-1": "17 18 21 33 34 37 40 51 55 56 59 88", "structure_Å": "Hf -0.002 0.327 0.008; O 1.817 1.650 0.829; O 1.250 -0.844 -1.306; O -1.398 -0.933 -0.467; O -0.081 1.779 -1.302; O -0.962 1.031 1.572; N 1.343 -0.852 1.436; C 1.773 -2.741 0.024; C 1.599 -2.085 -1.195; C 1.820 -2.075 1.280; C 2.468 2.731 0.148; C 1.881 -2.802 -2.490; C 2.501 -2.810 2.415; C -2.068 -3.238 -0.529; C -3.273 -1.461 -1.871; C -1.903 2.891 -2.404; C -0.367 1.304 -3.650; C -3.334 1.421 1.644; C -2.260 -0.439 2.982; C 2.571 1.136 1.942; C 1.765 -0.010 2.548; C -1.932 -1.931 -1.308; C -0.484 2.339 -2.532; C -2.092 0.972 2.415; H 2.087 -3.784 -0.004; H 2.617 3.576 0.841; H 1.802 3.016 -0.673; H 3.444 2.397 -0.246; H 0.995 -2.751 -3.141; H 2.160 -3.853 -2.337; H 2.697 -2.285 -3.019; H 3.530 -2.444 2.566; H 2.565 -3.881 2.186; H 1.958 -2.685 3.364; H -2.771 -3.104 0.309; H -1.092 -3.540 -0.122; H -2.447 -4.045 -1.177; H -3.989 -1.299 -1.049; H -3.694 -2.208 -2.561; H -3.151 -0.512 -2.414; H -2.603 2.070 -2.177; H -2.225 3.381 -3.337; H -1.956 3.623 -1.585; H 0.654 0.898 -3.691; H -1.058 0.466 -3.459; H -0.616 1.748 -4.627; H -3.518 0.730 0.806; H -4.223 1.438 2.295; H -3.180 2.430 1.232; H -1.361 -0.742 3.542; H -3.125 -0.494 3.662; H -2.408 -1.154 2.157; H 2.739 1.946 2.676; H 3.549 0.775 1.568; H 2.390 -0.523 3.296; H 0.873 0.404 3.045; H -1.231 -2.094 -2.156; H 0.199 3.185 -2.767; H -1.930 1.676 3.260"}}}, "run_times": ["r²SCAN single point on a molecule, to choose its spin, in VASP (118 atoms): 163 s on 32 vCPUs (Intel Xeon).", "rev-vdW-DF2 relaxation of a crystal and its cell in VASP (118 atoms): 1,016 s on 16 vCPUs (Intel Xeon).", "rev-vdW-DF2 force constants of a crystal by finite differences in VASP, 9 runs (236 atoms): 2,339 to 3,762 s each on 32 vCPUs (AMD EPYC, Intel Xeon).", "phonons and free energies from the force constants, in Phonopy (118 atoms): 5 s on 4 vCPUs (Intel Xeon).", "single points on a crystal, up to r²SCAN+rVV10, in VASP (118 atoms): 873 s on 16 vCPUs (AMD EPYC).", "single points on a crystal, up to PBE0, in VASP (118 atoms): 4,593 s on 32 vCPUs (AMD EPYC).", "rev-vdW-DF2 single point on a molecule in its crystal's shape, in VASP (118 atoms): 260 s on 32 vCPUs (AMD EPYC).", "a search of a molecule's shapes, with the learned potential OrbMol-v2, 3 runs (59 to 118 atoms): 504 to 1,008 s each on 8 vCPUs (AMD EPYC).", "rev-vdW-DF2 relaxation of a molecule in VASP, 2 runs (118 atoms): 4,843 to 5,914 s each on 32 vCPUs (AMD EPYC, Intel Xeon).", "rev-vdW-DF2 force constants of a molecule by finite differences in VASP, 26 runs (118 atoms): 1,725 to 4,226 s each on 32 vCPUs (AMD EPYC, Intel Xeon).", "single points on a molecule, up to r²SCAN+rVV10, in VASP (118 atoms): 1,691 s on 32 vCPUs (AMD EPYC).", "single points on a molecule, up to PBE0, in VASP (118 atoms): 4,615 s on 32 vCPUs (AMD EPYC).", "r²SCAN single point on a molecule, to choose its spin, in VASP (59 atoms): 99 s on 16 vCPUs (AMD EPYC).", "rev-vdW-DF2 relaxation of a molecule in VASP, 2 runs (59 atoms): 1,073 to 3,147 s each on 16 vCPUs (AMD EPYC).", "rev-vdW-DF2 force constants of a molecule by finite differences in VASP, 12 runs (59 atoms): 1,571 to 2,718 s each on 16 vCPUs (AMD EPYC, Intel Xeon).", "single points on a molecule, up to r²SCAN+rVV10, in VASP (59 atoms): 553 s on 16 vCPUs (AMD EPYC).", "single points on a molecule, up to PBE0, in VASP (59 atoms): 961 s on 16 vCPUs (AMD EPYC)."]}